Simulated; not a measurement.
{"formula": "Mg14MnTiO16", "space_group": "Pmmm", "property": "relaxed structure and formation energy", "method": {"name": "r²SCAN+U (U = 1.7 eV on Mn and 1.4 eV on Ti)", "program": "dft", "known_error": "On oxides and halides with a U in our tests, it missed measured formation enthalpies by 0.03 eV per atom and volumes by 1% on average. Its competing phases and elements may have used any of our builds. Put on one zero, their energies agreed within 0.13 meV per atom in nine of ten, but about one magnetic run in fifty ended in another state."}, "notes": ["A learned potential took the relaxation's first steps, and DFT finished it. No distortion of lower symmetry was looked for, except any that an order of spins or orbitals brings, so the crystal may be unstable against one.", "The hull is built from a list of measured and predicted phases of these elements, in the same method. Most of those were relaxed by a learned potential and then loosely by DFT, which in a few left the potential's cell as it was.", "The energies of the metals with a U, and of O₂, F₂ and Cl₂, each have a shift that is fitted to measured formation enthalpies.", "A label such as Mg1 counts that element's sites, in the structure's order.", "The formation energy is relative to hcp Mg, Mn's fitted energy, Ti's fitted energy and O₂'s fitted energy.", "In our tests on oxides, the gap in r²SCAN with a U missed measured ones by 0.5 eV on average, and was about as often too wide as too narrow.", "r²SCAN+U can choose the wrong magnetic order, or give one to a crystal that really has none."], "caution": "Some of these results are doubtful; see the notes after them.", "structure": {"cell": {"a": 4.236, "b": 8.473, "c": 8.514}, "sites": [["Mg", "1a", 0, 0, 0], ["Mg", "1e", 0, 0.5, 0], ["Mg", "2o", 0.5, 0.2502, 0], ["Mg", "2p", 0.5, 0.2476, 0.5], ["Mg", "2s", 0.5, 0, 0.2469], ["Mg", "2t", 0.5, 0.5, 0.2473], ["Mg", "4u", 0, 0.2509, 0.2471], ["Mn", "1c", 0, 0, 0.5], ["Ti", "1g", 0, 0.5, 0.5], ["O", "1b", 0.5, 0, 0], ["O", "1d", 0.5, 0, 0.5], ["O", "1f", 0.5, 0.5, 0], ["O", "1h", 0.5, 0.5, 0.5], ["O", "2m", 0, 0.2493, 0], ["O", "2n", 0, 0.2511, 0.5], ["O", "2q", 0, 0, 0.2418], ["O", "2r", 0, 0.5, 0.2387], ["O", "4v", 0.5, 0.2497, 0.2511]], "relaxed_in": "r²SCAN+U (U = 1.7 eV on Mn and 1.4 eV on Ti)", "before_relaxation": {"source": "a calculated one from the Materials Project", "space_group": "Pmmm", "cell": {"a": 4.268, "b": 8.594, "c": 8.603}, "sites": [["Mg", "1a", 0, 0, 0], ["Mg", "1e", 0, 0.5, 0], ["Mg", "2o", 0.5, 0.2499, 0], ["Mg", "2p", 0.5, 0.249, 0.5], ["Mg", "2s", 0.5, 0, 0.2484], ["Mg", "2t", 0.5, 0.5, 0.2479], ["Mg", "4u", 0, 0.2498, 0.2483], ["Mn", "1c", 0, 0, 0.5], ["Ti", "1g", 0, 0.5, 0.5], ["O", "1b", 0.5, 0, 0], ["O", "1d", 0.5, 0, 0.5], ["O", "1f", 0.5, 0.5, 0], ["O", "1h", 0.5, 0.5, 0.5], ["O", "2m", 0, 0.2503, 0], ["O", "2n", 0, 0.2514, 0.5], ["O", "2q", 0, 0, 0.2418], ["O", "2r", 0, 0.5, 0.2429], ["O", "4v", 0.5, 0.2503, 0.2511]]}}, "values": {"formation_energy_eV_per_atom": -2.92, "energy_above_hull_meV_per_atom": 63, "band_gap_eV": 1.3, "density_g_per_cm3": 3.8, "volume_Å3_per_atom": 9.55, "magnetic_order": "antiferromagnetic", "kind_of_order_is_decided_in_this_method": true, "net_moment_μB_per_formula_unit": 0.0, "dimensions_of_bonding": 3, "is_polar": false, "nearest_neighbours_Å": {"Mg–O": 2.03, "Ti–O": 2.11, "Mn–O": 2.12}, "neighbours": {"Mg1 and Mg2": "6 O at 2.03 to 2.12 Å [MgO₆ octahedron]", "Mg3, Mg4, Mg5, Mg6 and Mg7": "6 O at 2.10 to 2.16 Å [MgO₆ octahedron]", "Mn": "6 O (2 at 2.12, 2 at 2.13 and 2 at 2.20 Å) [MnO₆ octahedron]", "Ti": "6 O (2 at 2.11, 2 at 2.12 and 2 at 2.22 Å) [TiO₆ octahedron]", "O1, O3, O5 and O9": "6 Mg at 2.10 to 2.14 Å", "O2": "4 Mg (2 at 2.10 and 2 at 2.16 Å) and 2 Mn at 2.12 Å", "O4": "2 Ti at 2.12 Å and 4 Mg (2 at 2.14 and 2 at 2.15 Å)", "O6": "1 Ti at 2.11 Å, 4 Mg (2 at 2.12 and 2 at 2.15 Å) and 1 Mn at 2.13 Å", "O7": "5 Mg (1 at 2.06, 2 at 2.12 and 2 at 2.13 Å) and 1 Mn at 2.20 Å", "O8": "5 Mg (1 at 2.03, 2 at 2.11 and 2 at 2.12 Å) and 1 Ti at 2.22 Å"}, "shortest_distances_of_other_pairs_Å": {"Mg–Mg": 2.98, "Mg–Mn": 2.98, "Mg–Ti": 3.01}, "lowest_mixture_of_other_formulas": [{"formula": "MgO", "space_group": "Fm-3m", "share_of_atoms": 0.812, "formation_energy_eV_per_atom": -3.047, "structure_is_from": "the Materials Project"}, {"formula": "MgTiO3", "space_group": "R-3", "share_of_atoms": 0.156, "formation_energy_eV_per_atom": -3.251, "structure_is_from": "the Materials Project"}, {"formula": "Mn", "share_of_atoms": 0.031}], "energy_above_that_mixture_meV_per_atom": 63}, "notes_on_the_results": {"notes": ["Through its 6 O, each Mg shares edges with 8 to 12 Mg, 0 to 2 Mn and 0 to 2 Ti, and corners with 4 to 6 Mg (Mg–O–Mg 176 to 180°), 0 to 2 Mn and 0 to 2 Ti. Through its 6 O, Mn shares edges with 12 Mg, and corners with 2 Mg, 2 Mn (Mn–O–Mn 180°) and 2 Ti. Through its 6 O, Ti shares edges with 12 Mg, and corners with 2 Mg, 2 Mn and 2 Ti (Ti–O–Ti 180°).", "Another structure of this formula, one from the Materials Project in space group P4/mmm, lies 1 meV per atom below the crystal, which counts as a tie, and has nearly the same volume.", "The lowest calculated mixture of competing phases rests on the fitted energy of Mn, with which that metal's compounds are usually off by 0.1 eV for each of its atoms, and seldom by over 0.3. Alloys and other metal-rich compounds of Mn are left out in r²SCAN+U, and one of them might lower the mixture.", "Occupations of the d shells' natural orbitals, out of 1 for each spin, with U = 1.7 eV on Mn and 1.4 eV on Ti: Mn, majority 1.00 × 3, 0.99 × 2 and minority 0.12, 0.10, 0.05, 0.04 × 2; Ti, majority 0.98, 0.97, 0.17, 0.13, 0.08 and minority 0.16, 0.13, 0.07 × 2, 0.06.", "The electrons with a U may settle in several states, and this is the lowest that a search found in this cell.", "Whether the band gap is direct is left open, since the calculated cell, of 64 atoms, is nearly 32 copies of a smaller one, whose bands it folds together."]}, "run_times": {"relaxation_and_ground_state": ["The learned potential PET-OMat, first guess at the structure, which DFT may not use (32 atoms): 14 s on 4 vCPUs (AMD EPYC).", "r²SCAN+U single point, 2 runs (32 atoms, 32 k-points, spin-polarised): 33 to 44 s each on 4 vCPUs (AMD EPYC).", "r²SCAN+U single point, 20 runs (spin-polarised): from 17 s (64 atoms, 3×3×3 k-mesh, light settings) to 2.9 min (64 atoms, 72 k-points) on 16 vCPUs, summing to 13 min.", "r²SCAN+U search for the lowest filling of the orbitals, 2 runs (spin-polarised, light settings): 1.7 min (64 atoms, 4 k-points) and 8.8 min (32 atoms, 8 k-points) on 4 vCPUs (AMD EPYC).", "r²SCAN+U relaxation, 2 runs (spin-polarised): 61 s (32 atoms, 72 k-points, 6 steps) and 65 s (64 atoms, 3×3×3 k-mesh, 5 steps) on 16 vCPUs (AMD EPYC).", "r²SCAN+U single point with band energies, 2 runs (64 atoms, 72 k-points, spin-polarised): 38 s (bands at 8 k-points) and 75 s (bands at 43 k-points) on 16 vCPUs (AMD EPYC).", "Together these used 5.4 vCPU-hours."]}}